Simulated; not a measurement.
{"formula": "Ag3Au2Zn2", "space_group": "Immm", "property": "optical response and colour of a metal", "method": {"name": "r²SCAN", "program": "dft", "known_error": "In our tests on 21 metals, its reflectance near 633 nm missed the measured one by 4 percentage points in the median, but by 19 to 28 in copper, TiN and AuAl₂, and in an earlier test by 38 in VN."}, "notes": ["The spectrum is that of independent particles, without local fields or spin–orbit coupling. The free electrons' damping isn't calculated, but taken as 0.1 eV. The transitions between bands are smeared by 0.1 eV, and their lifetimes, which would smooth peaks and dips, are left out.", "A reflectance is a flat surface's at normal incidence, and the colour is that of its mirror reflection in daylight. They and ε are means over polarisations. The film is free-standing and has that mean ε, and the sunlight is AM1.5G. The sphere is far smaller than the wavelength, and a value for a range is a mean over photon energy.", "r²SCAN puts the filled d bands of Ag and Au too high, so any transitions from them begin too low, in a true metal by some tenths of an eV.", "The lowest plasmon is taken as the first energy at which ε₁ rises through zero with an ε₂ under 2, or under 5 if that zero is sharp."], "structure": {"cell": {"a": 2.896, "b": 4.234, "c": 19.045}, "sites": [["Ag", "2a", 0, 0, 0], ["Ag", "4j", 0.5, 0, 0.2911], ["Au", "4i", 0, 0, 0.4262], ["Zn", "4j", 0.5, 0, 0.1508]], "relaxed_in": "r²SCAN", "starting_structure": "a calculated one from the Alexandria database"}, "values": {"unscreened_plasma_energy_of_free_electrons_eV": 7.7, "least_unscreened_plasma_energy_over_polarisations_eV": 7.33, "polarisation_of_plasmon_and_onset": "along b", "lowest_plasmon_eV": null, "interband_onset_eV": null, "reflectance_percent": {"450 nm": 62, "550 nm": 80, "633 nm": 79, "650 nm": 81}, "permittivity_at_633_nm": {"ε1": -16, "ε2": 9.4}, "interband_ε2": {"0.5 eV": 111, "0.75 eV": 49, "1 eV": 21, "1.25 eV": 14, "1.5 eV": 11, "2 eV": 8.7, "3 eV": 6.6, "5 eV": 3.9}, "plasmonic_quality_−ε1/ε2_at_633_nm": 1.7, "colour_CIELAB": {"L*": 91, "a*": -5, "b*": 12, "C*": 13}, "sunlight_absorbed_by_an_opaque_piece_percent": 19, "daylight_through_a_10_nm_film_percent": 36, "width_of_hyperbolic_range_eV": 0.0, "absorption_of_a_small_sphere_in_water_um2_per_um3": {"400 to 700 nm": 26, "700 to 1350 nm": 1.9}, "mean_interband_ε2_from_800_to_2500_nm": 36}, "ground_state": {"method": "r²SCAN", "program": "dft", "energy_above_hull_meV_per_atom": 61, "magnetic_order": "none"}, "notes_on_the_results": {"notes": ["The free electrons' plasma energy is 7.70 eV (7.3 along a, 8.4 along b and 7.3 along c). The plasmon is given for light polarised along b, where the crystal conducts best. That polarisation's ε₁ first rises through zero at 6.49 eV, but with an ε₂ of 3.2 that is too damped to count as a plasmon. With such a loss a zero counts only if its width is under a fifth of its energy, and this one's width is more than that energy. That polarisation has no plasmon up to 23 eV.", "Up to 8 eV, the mean ε₂ of the transitions between bands has a local peak of 6.7 at 3.2 eV. For light polarised along b, the ε₂ of the transitions between bands is already over 1 at 0.3 eV, the lowest energy that is looked at, so no onset is given.", "At 633 nm, by axis, ε is −12 + 13i along a, −19 + 5.5i along b and −17 + 9.6i along c. Depending on the polarisation, it reflects 69% along a, 89% along b and 81% along c, a contrast of 20 points.", "The absorption of a small sphere of it in water has no strong, clear peak between 0.5 and 5 eV, but rises to 106 μm² per μm³ by 5 eV. The sphere's plasmon needs ε₁ near −3.5 and a small ε₂.", "From 6.50 eV to 7.22 eV, ε₁ is negative for one polarisation and positive for another. But to count as hyperbolic it has to be larger in size than ε₂ in both, and no such range is 0.05 eV wide. Within that stretch it comes nearest at 7.04 eV, where ε is −0.16 + 2.8i along a, 0.09 + 3.1i along b and 0.15 + 2.7i along c."]}, "run_times": {"this_property": ["r²SCAN single point with independent-particle optics (7 atoms, 640 k-points, 320-point k-mesh for the optics, 98 bands, k·p interpolation between the k-points): 1.8 min on 4 vCPUs (AMD EPYC)."]}}